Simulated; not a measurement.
{"material": "amorphous Nb₆₉Ta₁₈Ti₁₃ oxide", "nominal_atomic_percent": {"Nb": 20.09, "O": 70.89, "Ta": 5.24, "Ti": 3.78}, "how_its_cells_were_made": "The learned potential PET-MAD-S 1.6 cooled 6 melts of about 101 atoms (starting temperature 3300 to 3700 K) at 72 to 81 K/ps, with its pressure corrected to DFT's, to 45% of their starting temperature, and then to 300 K in a few ps. VASP, in r²SCAN+rVV10 without spin, then relaxed each glass's atoms and volume at 0 K. Springs kept the hot anions from pairing. So fast a quench leaves more disorder than a real glass has, and the composition may really crystallise or unmix.", "cell": "Number 2 of 6. One cell's values scatter about the glass's.", "atoms_in_the_cell": {"Nb": 20, "O": 73, "Ta": 6, "Ti": 4}, "structure": {"method": "A learned potential's quench, last relaxed in r²SCAN+rVV10 by our DFT code.", "cubic_cell_side_angstrom": 11.355, "positions_angstrom": {"Nb": [[3.4, 7.28, 11.06], [10.18, 9.68, 3.86], [6.13, 6.05, 1.43], [7.0, 11.03, 3.06], [5.01, 11.25, 7.43], [1.06, 11.02, 1.19], [11.26, 0.15, 9.54], [1.24, 3.11, 7.77], [7.82, 8.43, 7.36], [7.99, 6.05, 4.61], [3.38, 2.32, 5.16], [4.6, 5.1, 5.43], [0.19, 5.29, 10.82], [8.16, 4.09, 10.39], [10.08, 5.15, 7.58], [1.84, 3.18, 2.02], [4.51, 4.38, 8.81], [0.11, 5.45, 3.23], [10.37, 7.94, 0.77], [4.28, 9.29, 2.35]], "O": [[5.46, 10.35, 9.44], [5.23, 10.45, 3.56], [8.9, 5.35, 6.3], [3.37, 8.49, 3.76], [0.23, 3.6, 3.18], [9.54, 9.07, 7.37], [2.58, 4.19, 8.41], [7.0, 10.24, 7.2], [7.42, 6.49, 2.89], [10.17, 8.2, 2.85], [5.08, 3.22, 4.46], [6.39, 1.09, 8.17], [6.74, 2.87, 11.13], [2.13, 5.04, 2.48], [10.98, 6.84, 7.5], [4.27, 5.88, 3.77], [4.42, 3.05, 10.07], [6.42, 4.84, 9.26], [7.9, 9.4, 9.39], [6.17, 7.88, 10.85], [0.35, 9.14, 0.76], [1.76, 11.02, 10.65], [1.06, 3.9, 0.37], [8.32, 2.85, 2.1], [2.53, 1.99, 3.61], [5.92, 7.8, 7.98], [9.09, 2.37, 10.76], [2.04, 1.92, 6.6], [3.45, 0.14, 8.46], [4.32, 6.36, 9.19], [1.87, 6.41, 10.58], [2.85, 4.09, 5.46], [8.88, 4.1, 8.67], [3.95, 9.23, 0.27], [2.61, 10.51, 2.0], [3.84, 6.41, 6.57], [4.51, 5.87, 0.34], [4.41, 9.49, 6.81], [9.71, 4.78, 11.17], [7.45, 0.09, 10.76], [3.28, 8.62, 9.43], [3.63, 2.96, 1.39], [10.64, 0.02, 11.21], [1.06, 1.5, 1.4], [2.68, 7.51, 1.48], [8.47, 0.11, 1.86], [6.33, 5.7, 5.6], [5.29, 7.71, 2.09], [1.22, 6.67, 4.18], [7.06, 1.23, 4.14], [0.34, 9.93, 8.55], [4.3, 0.65, 11.31], [8.32, 10.08, 4.08], [6.17, 1.48, 1.76], [0.63, 1.84, 9.02], [1.99, 8.24, 7.14], [7.75, 4.09, 4.33], [7.35, 5.7, 0.02], [0.12, 4.59, 9.11], [5.96, 4.32, 2.08], [11.15, 10.81, 2.83], [11.24, 3.92, 6.68], [4.52, 0.9, 5.96], [4.9, 3.81, 7.13], [9.51, 0.37, 8.65], [8.14, 6.9, 8.57], [7.95, 7.74, 5.6], [9.85, 5.82, 4.04], [11.17, 6.19, 1.48], [6.28, 10.04, 1.39], [8.66, 8.71, 0.58], [10.66, 7.11, 10.51], [11.25, 9.29, 5.4]], "Ta": [[3.84, 7.95, 7.69], [3.75, 10.59, 10.21], [7.7, 11.24, 8.87], [6.77, 2.96, 3.32], [0.14, 8.63, 7.17], [8.03, 1.58, 0.74]], "Ti": [[7.14, 9.42, 11.21], [2.78, 6.8, 3.19], [4.94, 2.29, 0.37], [6.49, 6.72, 9.41]]}}, "density": {"method": "The volume that VASP's r²SCAN+rVV10 gave after the learned potential's quench.", "known_error": "It was 4% from the measured density (root mean square) in 45 oxide glasses and dense films.", "g_per_cm3": 4.88}, "thermal_conductivity": {"method": "Calculated by the harmonic theory of Allen and Feldman, in r²SCAN+rVV10 without spin, by our plane-wave PAW DFT code. That relaxed the cell's atoms again at its volume, to 0.003 eV/Å, and found its force constants by perturbation theory, at 500 eV and Γ. They were interpolated to 4×4×4 wavevectors, with the long-ranged forces of the Born charges. A mode's diffusivity sums its couplings to the others by the heat flux, and we gave that sum's delta function a Gaussian's standard deviation of 1.1 meV, which is four spacings of the lower half of the modes. The modes have Bose–Einstein statistics, and the structure is frozen at every temperature. Anharmonicity, the long free paths of sound waves, any electrons' heat and a film's interfaces are left out.", "known_error": "It usually reads low, and it failed its check on films. For about 55 bulk oxide glasses at room temperature, it gave a median 0.8 of the measured value, and 0.65 to 1.1 for eight in ten. About a quarter of those were measured as diffusivities, which we multiplied by our own heat capacities. For 19 oxide and nitride films the median was 0.8 too, but that range was 0.5 to 1.6, and it predicted the changes between one laboratory's films no better than assuming none. In–Zn and In–Ga–Zn oxides read 0.45 to 0.75, and no oxide of Hf or Zr could be checked. Other temperatures are nearly unchecked, and the cold values can be much lower still, as Si₃N₄'s was at 100 K.", "cautions": ["Some of these results are doubtful; see the notes after them."], "at_300_k_w_per_m_k": 0.737, "along_x_y_and_z_at_300_k_w_per_m_k": [0.786, 0.763, 0.661], "by_temperature_w_per_m_k": {"100 K": 0.395, "150 K": 0.531, "200 K": 0.624, "250 K": 0.689, "300 K": 0.737, "400 K": 0.798, "500 K": 0.833, "600 K": 0.855}, "notes_on_the_results": {"cautions": ["In this cell, some interpolated modes away from Γ are imaginary, and are left out."]}}, "dielectric_response": {"method": "Perturbation theory in r²SCAN+rVV10 by our DFT code, on a shifted 2×2×2 mesh, with the ions' part from the harmonic modes at Γ. One soft mode can dominate that part in a cell.", "known_error": "These weren't themselves checked against measurements. In 356 oxide cells both constants were a median 2% above those of a method in VASP, whose static constant erred by about 25% against measured oxides. That one was 1.6 to 1.8 times too high for five of nine films with much La or Zr, and only 0.4 to 0.6 of the four highest measured constants, those of Nb₂O₅, SrTa₂O₆, LaLuO₃ and a bismuth borate.", "electronic_dielectric_constant": 4.58, "static_dielectric_constant": 26.4, "mean_born_charges_e": {"Nb": 6.46, "O": -2.57, "Ta": 6.4, "Ti": 5.03}}, "run_times": ["r²SCAN+rVV10 relaxation, perturbation theory with a field and Allen–Feldman sums in our DFT code (103 atoms): 614 s on 16 vCPUs (AMD EPYC)."]}